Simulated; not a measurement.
{"film": "amorphous Ga–Zn oxide (Ga:Zn = 1:5)", "defect": "one added H", "series": "Added H atoms in amorphous Ga–Zn oxide (Ga:Zn = 1:5), from site to site", "method": "Plane-wave PAW DFT in our DFT code, at the one k-point (¼, ¼, ¼) and at the film's own fixed lattice. r²SCAN found the structures, with the middle of a smooth cutoff at 330 eV in the searches and then at 540 eV. HSE06, DD-PBE0 and HISS are single points at those structures, at 510 eV. DD-PBE0 has 1/ε∞ = 0.288 of exact exchange, by the film's calculated ε∞, and HISS is a double range-separated hybrid. An even number of electrons was relaxed without spin, and then tested for a lower magnetic state in r²SCAN, but in the hybrids only at saddles with a narrow gap. \"HSE06, relaxed\" is no single point, but has each structure converged again in HSE06. At each charge DFT relaxed starting structures about the site, and for a full shell that stayed there a learned potential proposed more. The lowest form at the site was taken, which needn't be the lowest in the cell. Where hops were searched, it then settled, step by step, into any lower minimum that it reaches with its electrons kept, either over less than 0.2 eV or, if that minimum is no hop away, by a way no higher than its lowest hop. Values are for the settled form unless they say otherwise. H was searched throughout one sphere, of radius 3.5 Å about an O, so its forms lie at different places. At +1 it's a hydroxyl. At −1 it was searched as H⁻ on metal, and separately as a hydroxyl beside two electrons that metals trap within 4.2 Å of the H, and a level takes the lower of those in each method unless it says otherwise. That second search mostly began by drawing two metals together as the O between them made way. It had no learned potential, hops or settling, so how fast its form arises is unknown, and charge 0 wasn't started from it. A hop moves an O or H by over 1.5 Å to another site, or changes what an H is bonded to. It keeps any trapped electrons at every minimum and saddle on its way, and in r²SCAN has a barrier back of at least 0.15 eV. Its barrier is r²SCAN's highest saddle over the start, with no zero-point energy or correction for images. Where it has several, those within 0.1 eV of that one were tested too, and some lower ones, as where its prefactor is large. Its rate adds the waiting time over any of them that lengthens the wait by a quarter or more in some method. An untested one may still be the slowest. A rate is along that one way, and counts no time in any minimum but the start. A hop's end may fall further. A single hop may be undone, so these aren't the activation energies of diffusion. Climbing-image nudged elastic bands (NEBs) ran towards the likeliest neighbouring minima. A saddle was sought at each hump, and any that converged was relaxed down both sides, until saddles, or NEBs with no hump, joined the two ends, or a few rounds had run. The lowest hops found are given, with each sort of end in turn. Rates are from harmonic transition-state theory with quantum modes and no thermal expansion, times Skodje and Truhlar's tunnelling factor for a parabolic barrier. A prefactor is one saddle's rate divided by exp(−barrier/kT), so it includes the zero-point energy, which the barrier leaves out. Every method's rate has r²SCAN's prefactor, in which any other mode within 15 cm⁻¹ of zero counts as 15. The modes are the whole cell's, at the lower cutoff. Structures and charges are r²SCAN's. In, Ga and Zn count as bonded to O within 2.65, 2.35 and 2.5 Å, and to H within 2.45, 2.2 and 2.25. A bond to O is broken or made if it passes that by 0.15 Å on both sides. Coordinates are in Å from the O, the vacant site, the H or the middle of two H.", "film's_making": "The film is modelled by 7 cubic, periodic and stoichiometric cells of 150 atoms, with no surface and no hydrogen of their own. A learned potential cooled each from a melt, at 30 K/ps from 1,900 to 700 K, at no pressure. Most compositions were cooled more slowly, but those like this one then tend to crystallise. 1 more of this film's cells was dropped for beginning to crystallise. r²SCAN relaxed the cells to zero pressure, though a cube keeps a shear stress of about 1 GPa, and aged them: it put a vacancy (neutral, and +2) or a proton at each O, or a hydride beside each metal atom, relaxed, undid that and relaxed again, and kept any form that was over 0.04 eV lower with no O–O or metal–metal bond. A wider search can still find lower ones. A sputtered or ALD film isn't made so, and its structure may differ.", "known_errors": "At 34 sites r²SCAN's search was repeated with twice the effort and another seed. Of their 50 lowest barriers, 37 stayed within 0.05 eV. The rest moved by a median of 24%, and three several-fold, mostly as the defect began in another form. At the full cutoff and with opposite finite differences, 12 hops' r²SCAN prefactors moved by 0.08 of a decade (root mean square; 20%), but the harmonic approximation itself wasn't tested. Converged again in cells eight times as large, in r²SCAN at the lower cutoff, 61 barriers moved by 0.10 eV (root mean square; 12% of their mean), and most where the defect rearranges the film widely. Nine more had saddles whose filled level lay over r²SCAN's conduction edge or within 0.3 eV of it, and at least four of those ionised. Even with their electrons kept at the defect, the nine fell by 25% on average (17% in HSE06 at those structures), and two by over 75%. At the same structures, 31 r²SCAN barriers differed in VASP by 0.05 eV (root mean square; 6%). Against the RPA at the same structures, 36 barriers of defects with H were on average 12% lower in r²SCAN, and 7 to 8% in HSE06 and DD-PBE0, while HISS's scattered by 12%. For 24 of bare vacancies, the root mean square difference was 5% in HSE06 and DD-PBE0, 10% in r²SCAN and 14% in HISS. ", "lab_check": "We found no measurement of single hops in a film, or of H⁻'s, so only H⁺'s long-range diffusion was tested. For H⁺ in crystalline In₂O₃, HSE06's diffusivity at 450 °C was 6 times the measured one, within our bar of 30 times, but its activation energy was 44% (0.21 eV) too high, which misses our bar of 25%. In amorphous InGaZnO₄, HSE06's diffusivity (a geometric mean of eight cells) was off from four measured ones by a factor of 12 (from the logarithms' root mean square), within the bar of 30, being about 12 times too low at 100 °C and 19 times too high at 400. Its activation energy was 54% (0.44 eV) over the slope through those four, which misses the bar of 25%, and the other methods' were 46 to 68% over. The search was widened after the first comparison, in which HSE06 had a factor of 14 and 61%. The four are from one study, by way of a later paper's figure, of films rich in H whose ratio we took to be 1:1:1, and don't lie on one line: deuterium's slope up to 200 °C is 0.89 eV, and H's from 300 °C is 1.29. In crystalline ZnO, where we set no bar as measured slopes disagree, HSE06's diffusivity at 300 °C was about 85 times two measured ones, which traps may lower. Models of films' anneals and transistors' drift that were built on like calculations have missed their tests against measurements.", "cell": {"atoms": "Ga12 Zn60 O78", "side_Å": 12.29, "film's_density_g/cm³": 5.27}, "site": "cell 7, site 147, an O that was chosen at random, apart from its cell's others", "charges": [{"charge": "+1", "start": {"hydrogen_is": "a hydroxyl", "hydrogen": [{"nearest_O_Å": 0.993, "next_O_Å": 1.83, "between_those_O_Å": 2.73, "nearest_O's_metals": "Ga at 1.93 Å (4 O), Zn at 2.13 Å (4 O), Zn at 2.19 Å (4 O)", "Bader_charge_e": 0.62}]}, "search": "20 relaxations at neighbouring places, 32 NEBs and 35 saddles", "hops": [{"hop": "the proton moves to another O", "saddles_on_the_way": 2, "at_the_highest": "H turns on its O", "H_moves_Å": [3.03], "film's_change": {"furthest_move": "O by 0.54 Å", "move_over_0.5_Å": "1 O", "bonds_broken": "1 Zn–O"}, "saddle": {"its_unstable_mode_moves_most": "H", "hydrogen": [{"nearest_O_Å": 0.96, "next_O_Å": 2.89, "between_those_O_Å": 3.44, "nearest_O's_metals": "Ga at 1.87 Å (4 O), Zn at 2.03 Å (4 O)", "Bader_charge_e": 0.52}], "atoms_within_3.5_Å_of_the_moving_H_xyz": "H 0.00 0.00 0.00; O 0.84 0.00 -0.46; Zn -2.13 0.23 0.30; Ga 2.21 -0.28 0.79; Zn 0.75 -0.63 -2.39; O -2.35 0.72 -1.53; O -2.40 -1.64 0.25; O -1.93 1.54 1.62; O 1.73 0.41 2.40; Zn -0.31 1.13 2.86; O -0.53 2.88 -1.00; Ga -1.15 1.84 -2.36; O -0.75 -1.80 -2.56; O 2.31 -2.05 1.35", "imaginary_wavenumber_cm⁻¹": 489}, "end": {"hydrogen_is": "a hydroxyl", "hydrogen": [{"nearest_O_Å": 0.982, "next_O_Å": 1.9, "between_those_O_Å": 2.68, "nearest_O's_metals": "Zn at 2.00 Å (4 O), Zn at 2.06 Å (4 O), Zn at 2.08 Å (4 O)", "Bader_charge_e": 0.58}]}, "end_over_the_start_eV": {"r²SCAN": 0.58, "HSE06": 0.59, "DD-PBE0": 0.59, "HISS": 0.59, "HSE06, relaxed": 0.58}, "barrier_eV": {"r²SCAN": 0.95, "HSE06": 1.03, "DD-PBE0": 1.04, "HISS": 1.05, "HSE06, relaxed": 1.04}, "barrier's_range_across_methods": {"eV": 0.11, "percent_of_their_mean": 10}, "repeats": [{"method": "r²SCAN in VASP 6.6.1, with its usual PAW potentials (In_d, Ga_d, Zn, O and H), at 600 eV and at the same k-point and structures. Where a filled level lies within 0.5 eV of the conduction edge, the lower of a singlet and a triplet is taken. A charged cell's PBEsol start warns of BRMIX, as it begins from neutral atoms.", "barrier_eV": 0.98}], "zero-point_change_eV": -0.03, "rates": {"100 °C": {"prefactor_THz": 59.0, "log10_of_the_rate_per_second": {"r²SCAN": 1.0, "HSE06": -0.2, "DD-PBE0": -0.2, "HISS": -0.5, "HSE06, relaxed": -0.3}, "range_in_decades": 1.4, "H's_rate_over_D's": 1.5}, "250 °C": {"prefactor_THz": 59.0, "log10_of_the_rate_per_second": {"r²SCAN": 4.6, "HSE06": 3.8, "DD-PBE0": 3.8, "HISS": 3.6, "HSE06, relaxed": 3.8}, "range_in_decades": 1.0, "H's_rate_over_D's": 1.4}, "400 °C": {"prefactor_THz": 61.0, "log10_of_the_rate_per_second": {"r²SCAN": 6.7, "HSE06": 6.0, "DD-PBE0": 6.0, "HISS": 5.9, "HSE06, relaxed": 6.0}, "range_in_decades": 0.8, "H's_rate_over_D's": 1.4}}}, {"hop": "the proton moves to another O", "saddles_on_the_way": 2, "H_moves_Å": [3.81], "film's_change": {"furthest_move": "O by 0.35 Å"}, "saddle": {"its_unstable_mode_moves_most": "H", "hydrogen": [{"nearest_O_Å": 1.245, "next_O_Å": 1.26, "between_those_O_Å": 2.38, "nearest_O's_metals": "Ga at 1.91 Å (4 O), Zn at 2.01 Å (4 O), Zn at 2.09 Å (4 O)", "Bader_charge_e": 0.59}], "atoms_within_3.5_Å_of_the_moving_H_xyz": "H 0.00 0.00 0.00; O -0.29 1.04 -0.62; O 0.94 -0.56 0.63; Ga 1.35 1.35 0.30; Zn 1.82 -1.29 -0.90; Zn -2.20 1.51 -0.26; Zn -0.12 0.81 -2.69; O 1.09 1.85 2.00; Zn 0.88 -1.41 2.50; O -3.11 -0.22 -0.20; O 1.70 0.08 -2.67; Zn -2.60 -2.02 0.43; O -1.25 -3.06 -0.48; Zn -1.07 -2.20 -2.29; O 0.92 -2.54 -2.00; O 2.89 1.60 -0.61; O -1.55 -0.39 -3.04; O -0.78 -0.96 3.25", "imaginary_wavenumber_cm⁻¹": 1306}, "end": {"hydrogen_is": "a hydroxyl", "hydrogen": [{"nearest_O_Å": 0.97, "next_O_Å": 2.68, "between_those_O_Å": 3.04, "nearest_O's_metals": "Zn at 1.96 Å (4 O), Ga at 2.07 Å (4 O), Zn at 2.24 Å (4 O)", "Bader_charge_e": 0.58}]}, "end_over_the_start_eV": {"r²SCAN": 0.17, "HSE06": 0.18, "DD-PBE0": 0.17, "HISS": 0.16, "HSE06, relaxed": 0.18}, "barrier_eV": {"r²SCAN": 1.03, "HSE06": 1.06, "DD-PBE0": 1.09, "HISS": 1.18, "HSE06, relaxed": 1.06}, "barrier's_range_across_methods": {"eV": 0.14, "percent_of_their_mean": 13}, "zero-point_change_eV": -0.12, "other_saddles_that_slow_it": [{"over_r²SCAN's_highest_eV": {"r²SCAN": -0.09, "HSE06": -0.03, "DD-PBE0": -0.05, "HISS": -0.12}, "imaginary_wavenumber_cm⁻¹": 489, "zero-point_change_eV": -0.03, "prefactor_THz": {"100 °C": 59.0, "250 °C": 59.0, "400 °C": 61.0}}], "rates": {"100 °C": {"prefactor_THz": 1900.0, "log10_of_the_rate_per_second": {"r²SCAN": 0.8, "HSE06": -0.2, "DD-PBE0": -0.3, "HISS": -0.8, "HSE06, relaxed": -0.2}, "range_in_decades": 1.6, "H's_rate_over_D's": 3.3}, "250 °C": {"prefactor_THz": 350.0, "log10_of_the_rate_per_second": {"r²SCAN": 4.3, "HSE06": 3.7, "DD-PBE0": 3.6, "HISS": 3.1, "HSE06, relaxed": 3.7}, "range_in_decades": 1.2, "H's_rate_over_D's": 2.4}, "400 °C": {"prefactor_THz": 170.0, "log10_of_the_rate_per_second": {"r²SCAN": 6.3, "HSE06": 5.8, "DD-PBE0": 5.7, "HISS": 5.3, "HSE06, relaxed": 5.8}, "range_in_decades": 1.0, "H's_rate_over_D's": 2.0}}, "notes": ["Its rates, and H's over D's (in r²SCAN), count the other saddle given too, while the barrier and the prefactor beside them are those of r²SCAN's highest alone. A height over it is from single points at both saddles, as the search left them, with spin tested only at a narrow gap. Relaxed HSE06 takes HSE06's."]}, {"hop": "the proton moves to another O", "saddles_on_the_way": 2, "at_the_highest": "H turns on its O", "H_moves_Å": [3.43], "film's_change": {"furthest_move": "O by 0.61 Å", "move_over_0.5_Å": "1 O"}, "saddle": {"its_unstable_mode_moves_most": "H", "hydrogen": [{"nearest_O_Å": 0.962, "next_O_Å": 2.62, "between_those_O_Å": 3.48, "nearest_O's_metals": "Ga at 1.89 Å (4 O), Zn at 1.91 Å (4 O)", "Bader_charge_e": 0.52}], "atoms_within_3.5_Å_of_the_moving_H_xyz": "H 0.00 0.00 0.00; O 0.54 -0.14 -0.78; Zn -1.61 -0.12 1.35; Zn 2.05 0.95 -0.29; Ga -0.38 -1.31 -1.93; O -1.06 1.65 1.73; O -1.47 -2.25 -0.84; Zn -2.18 1.18 -1.51; O -2.96 0.11 0.00; O -1.12 -1.70 2.20; O -0.83 2.59 -1.43; O 1.80 2.08 1.45; Zn -0.57 -3.01 0.76; O -1.47 -0.13 -2.86; Zn 0.62 1.55 2.90; O 1.29 -3.10 0.26; Zn -0.94 3.23 0.41", "imaginary_wavenumber_cm⁻¹": 507}, "end": {"hydrogen_is": "a hydroxyl", "hydrogen": [{"nearest_O_Å": 1.01, "next_O_Å": 1.66, "between_those_O_Å": 2.67, "nearest_O's_metals": "Ga at 1.94 Å (4 O), Zn at 1.95 Å (4 O), Zn at 2.18 Å (4 O)", "Bader_charge_e": 0.61}]}, "end_over_the_start_eV": {"r²SCAN": 0.32, "HSE06": 0.33, "DD-PBE0": 0.33, "HISS": 0.34, "HSE06, relaxed": 0.33}, "barrier_eV": {"r²SCAN": 1.12, "HSE06": 1.2, "DD-PBE0": 1.21, "HISS": 1.23, "HSE06, relaxed": 1.21}, "barrier's_range_across_methods": {"eV": 0.12, "percent_of_their_mean": 10}, "zero-point_change_eV": -0.03, "rates": {"100 °C": {"prefactor_THz": 57.0, "log10_of_the_rate_per_second": {"r²SCAN": -1.3, "HSE06": -2.5, "DD-PBE0": -2.6, "HISS": -2.9, "HSE06, relaxed": -2.5}, "range_in_decades": 1.6, "H's_rate_over_D's": 1.5}, "250 °C": {"prefactor_THz": 56.0, "log10_of_the_rate_per_second": {"r²SCAN": 3.0, "HSE06": 2.2, "DD-PBE0": 2.1, "HISS": 1.9, "HSE06, relaxed": 2.1}, "range_in_decades": 1.1, "H's_rate_over_D's": 1.4}, "400 °C": {"prefactor_THz": 58.0, "log10_of_the_rate_per_second": {"r²SCAN": 5.4, "HSE06": 4.8, "DD-PBE0": 4.7, "HISS": 4.5, "HSE06, relaxed": 4.7}, "range_in_decades": 0.9, "H's_rate_over_D's": 1.4}}}]}, {"charge": "−1", "start": {"hydrogen_is": "H on metal", "hydrogen": [{"nearest_O_Å": 2.575, "its_metals": "Zn at 1.61 Å (4 O), Zn at 1.62 Å (3 O)", "Bader_charge_e": -0.44}]}, "search": "22 relaxations at neighbouring places, 26 NEBs and 28 saddles", "hops": [{"hop": "from H on metal to a hydroxyl", "saddles_on_the_way": 2, "H_moves_Å": [2.06], "film's_change": {"furthest_move": "Zn by 0.67 Å", "move_over_0.5_Å": "2 Zn", "bonds_broken": "2 Zn–O"}, "saddle": {"its_unstable_mode_moves_most": "H", "hydrogen": [{"nearest_O_Å": 1.407, "next_O_Å": 2.69, "between_those_O_Å": 2.85, "nearest_O's_metals": "Zn at 1.89 Å (4 O), Zn at 1.96 Å (4 O), Zn at 2.00 Å (5 O)", "its_metals": "Zn at 1.74 Å (3 O), Zn at 1.99 Å (3 O)", "Bader_charge_e": 0.03}], "atoms_within_3.5_Å_of_the_moving_H_xyz": "H 0.00 0.00 0.00; O -0.64 -0.54 1.13; Zn 1.64 -0.50 -0.29; Zn 0.19 0.91 -1.77; Zn -2.31 0.30 0.92; Zn -0.65 -2.47 0.78; O 1.15 -2.43 -0.03; Zn -0.65 2.68 0.66; O 2.62 0.27 1.26; Zn -0.41 0.07 3.02; O -1.39 0.27 -2.72; O -0.27 2.77 -1.29; Zn -1.64 -1.55 -2.25; O -1.67 1.83 2.13; O -1.75 -2.79 -0.82", "imaginary_wavenumber_cm⁻¹": 1247}, "end": {"hydrogen_is": "a hydroxyl", "hydrogen": [{"nearest_O_Å": 0.987, "next_O_Å": 2.56, "between_those_O_Å": 2.86, "nearest_O's_metals": "Zn at 1.94 Å (4 O), Zn at 2.01 Å (5 O), Zn at 2.01 Å (4 O)", "Bader_charge_e": 0.52}], "trapped_electrons": {"of_the_highest_filled_level": "Zn with 3 O has 19% (and gains 0.51 e), Zn with 3 O has 17% (and gains 0.53 e)", "closest_of_those_metals": "Zn–Zn at 2.43 Å, against 3.17 in the perfect film"}}, "end_over_the_start_eV": {"r²SCAN": 0.3, "HSE06": 0.27, "DD-PBE0": 0.3, "HISS": 0.38, "HSE06, relaxed": 0.27}, "barrier_eV": {"r²SCAN": 0.86, "HSE06": 0.92, "DD-PBE0": 0.97, "HISS": 1.06, "HSE06, relaxed": 0.92}, "barrier's_range_across_methods": {"eV": 0.2, "percent_of_their_mean": 21}, "repeats": [{"method": "r²SCAN in VASP 6.6.1, with its usual PAW potentials (In_d, Ga_d, Zn, O and H), at 600 eV and at the same k-point and structures. Where a filled level lies within 0.5 eV of the conduction edge, the lower of a singlet and a triplet is taken. A charged cell's PBEsol start warns of BRMIX, as it begins from neutral atoms.", "barrier_eV": 0.87}], "zero-point_change_eV": -0.04, "rates": {"100 °C": {"prefactor_THz": 36.0, "log10_of_the_rate_per_second": {"r²SCAN": 1.9, "HSE06": 1.1, "DD-PBE0": 0.5, "HISS": -0.8, "HSE06, relaxed": 1.1}, "range_in_decades": 2.7, "H's_rate_over_D's": 4.2}, "250 °C": {"prefactor_THz": 13.0, "log10_of_the_rate_per_second": {"r²SCAN": 4.8, "HSE06": 4.2, "DD-PBE0": 3.8, "HISS": 2.8, "HSE06, relaxed": 4.2}, "range_in_decades": 1.9, "H's_rate_over_D's": 2.4}, "400 °C": {"prefactor_THz": 8.6, "log10_of_the_rate_per_second": {"r²SCAN": 6.5, "HSE06": 6.0, "DD-PBE0": 5.7, "HISS": 5.0, "HSE06, relaxed": 6.0}, "range_in_decades": 1.5, "H's_rate_over_D's": 1.9}}, "notes": ["At the end, in r²SCAN, the highest filled level lies over the conduction edge or within 0.3 eV of it, so in a larger cell the band may take its electrons."]}, {"hop": "H moves among the metals, but ends on the same ones", "saddles_on_the_way": 2, "at_the_highest": "a rearrangement on the way", "H_moves_Å": [1.52], "film's_change": {"furthest_move": "O by 1.62 Å", "move_over_0.5_Å": "5 O and 7 Zn", "bonds_broken": "1 Ga–O and 5 Zn–O", "bonds_made": "8 Zn–O"}, "saddle": {"its_unstable_mode_moves_most": "O", "hydrogen": [{"nearest_O_Å": 2.526, "its_metals": "Zn at 1.65 Å (3 O), Zn at 1.69 Å (4 O)", "Bader_charge_e": -0.44}], "moving_O's_metals": "Zn at 1.83 Å (4 O), Zn at 1.97 Å (5 O), Zn at 2.15 Å (4 O), Zn at 2.40 Å (5 O)", "atoms_within_3.5_Å_of_the_moving_O_xyz": "O 0.00 0.00 0.00; Zn -1.65 0.73 0.34; Zn -0.04 -1.84 0.69; Zn 2.12 -0.08 -0.36; Zn 0.62 0.67 2.22; H 1.89 1.39 -1.15; O 1.67 -2.02 -0.33; Zn 0.62 1.51 -2.20; Zn -1.19 -1.08 -2.27; O -1.01 2.08 1.78; O 2.49 0.71 1.43; O -1.58 -2.37 -0.89; O 0.34 -1.17 2.76; O -0.98 0.72 -2.86; Zn -0.19 3.17 0.36; O -2.99 -0.33 1.32", "imaginary_wavenumber_cm⁻¹": 102}, "end": {"hydrogen_is": "H on metal", "hydrogen": [{"nearest_O_Å": 2.532, "its_metals": "Zn at 1.69 Å (4 O), Zn at 1.70 Å (4 O)", "Bader_charge_e": -0.45}]}, "end_over_the_start_eV": {"r²SCAN": 0.78, "HSE06": 0.77, "DD-PBE0": 0.77, "HISS": 0.84, "HSE06, relaxed": 0.77}, "barrier_eV": {"r²SCAN": 0.99, "HSE06": 0.99, "DD-PBE0": 0.97, "HISS": 0.97, "HSE06, relaxed": 0.99}, "barrier's_range_across_methods": {"eV": 0.02, "percent_of_their_mean": 2}, "zero-point_change_eV": 0.01, "rates": {"100 °C": {"prefactor_THz": 4.2, "log10_of_the_rate_per_second": {"r²SCAN": -0.8, "HSE06": -0.7, "DD-PBE0": -0.5, "HISS": -0.5, "HSE06, relaxed": -0.7}, "range_in_decades": 0.3, "H's_rate_over_D's": 1.0}, "250 °C": {"prefactor_THz": 4.6, "log10_of_the_rate_per_second": {"r²SCAN": 3.1, "HSE06": 3.1, "DD-PBE0": 3.3, "HISS": 3.3, "HSE06, relaxed": 3.2}, "range_in_decades": 0.2, "H's_rate_over_D's": 1.0}, "400 °C": {"prefactor_THz": 4.8, "log10_of_the_rate_per_second": {"r²SCAN": 5.2, "HSE06": 5.3, "DD-PBE0": 5.4, "HISS": 5.4, "HSE06, relaxed": 5.3}, "range_in_decades": 0.2, "H's_rate_over_D's": 1.0}}}, {"hop": "H moves among the metals", "saddles_on_the_way": 2, "at_the_highest": "a rearrangement on the way", "H_moves_Å": [1.7], "film's_change": {"furthest_move": "O by 1.77 Å", "move_over_0.5_Å": "10 O, 6 Zn and 2 Ga", "bonds_broken": "1 Ga–O and 10 Zn–O", "bonds_made": "1 Ga–O and 9 Zn–O"}, "saddle": {"its_unstable_mode_moves_most": "O", "hydrogen": [{"nearest_O_Å": 2.527, "its_metals": "Zn at 1.65 Å (3 O), Zn at 1.98 Å (4 O)", "Bader_charge_e": -0.44}], "moving_O's_metals": "Ga at 1.83 Å (4 O), Zn at 1.95 Å (4 O), Zn at 1.97 Å (4 O)", "atoms_within_3.5_Å_of_the_moving_O_xyz": "O 0.00 0.00 0.00; Ga 0.16 -0.37 -1.78; Zn 1.53 -0.39 1.15; Zn -1.29 1.22 0.86; H 1.49 1.97 0.69; Ga -1.15 -1.68 1.58; O 0.63 -2.24 1.40; O -1.45 0.02 2.43; O -1.26 0.48 -2.60; Zn 1.76 2.24 -0.92; O -0.07 -2.19 -2.08; O -2.03 -2.27 0.02; O 1.78 -0.36 -2.63; O -1.03 3.01 0.32; O -3.10 0.86 0.11; O 1.67 0.38 2.93; O 3.33 -0.74 0.52; Ga -2.89 0.79 -1.72", "imaginary_wavenumber_cm⁻¹": 63}, "end": {"hydrogen_is": "H on metal", "hydrogen": [{"nearest_O_Å": 2.583, "its_metals": "Zn at 1.69 Å (4 O), Zn at 1.84 Å (4 O)", "Bader_charge_e": -0.47}]}, "end_over_the_start_eV": {"r²SCAN": 1.19, "HSE06": 1.21, "DD-PBE0": 1.2, "HISS": 1.19, "HSE06, relaxed": 1.21}, "barrier_eV": {"r²SCAN": 1.35, "HSE06": 1.33, "DD-PBE0": 1.31, "HISS": 1.29, "HSE06, relaxed": 1.33}, "barrier's_range_across_methods": {"eV": 0.06, "percent_of_their_mean": 5}, "zero-point_change_eV": 0.01, "rates": {"100 °C": {"prefactor_THz": 1.7, "log10_of_the_rate_per_second": {"r²SCAN": -6.0, "HSE06": -5.8, "DD-PBE0": -5.5, "HISS": -5.1, "HSE06, relaxed": -5.8}, "range_in_decades": 0.8, "H's_rate_over_D's": 1.2}, "250 °C": {"prefactor_THz": 1.7, "log10_of_the_rate_per_second": {"r²SCAN": -0.8, "HSE06": -0.6, "DD-PBE0": -0.4, "HISS": -0.2, "HSE06, relaxed": -0.6}, "range_in_decades": 0.6, "H's_rate_over_D's": 1.2}, "400 °C": {"prefactor_THz": 1.7, "log10_of_the_rate_per_second": {"r²SCAN": 2.1, "HSE06": 2.2, "DD-PBE0": 2.4, "HISS": 2.6, "HSE06, relaxed": 2.3}, "range_in_decades": 0.5, "H's_rate_over_D's": 1.1}}}]}], "note_on_the_runs": "A run of rough relaxations has up to four, with the time of all and the steps of the longest.", "run_times": ["rough r²SCAN relaxations of a search, in our DFT code, 11 runs (151 atoms): 231 to 1,348 s each on 4 vCPUs (AMD EPYC, Intel Xeon).", "rough r²SCAN bands, with their saddles and descents, in our DFT code, 56 runs (151 atoms): 149 to 3,232 s each on 4 vCPUs (AMD EPYC, Intel Xeon).", "r²SCAN saddle search and single point, in our DFT code, 6 runs (151 atoms): 142 to 259 s each on 8 vCPUs (AMD EPYC, Intel Xeon).", "single points in HSE06, DD-PBE0, HISS, with the search for lower states, in our DFT code, 12 runs (151 atoms): 36 to 51 s each on one H100.", "HSE06 saddle search and single point, in our DFT code, 6 runs (151 atoms): 23 to 34 s each on one H100.", "r²SCAN relaxation and single point, in our DFT code, 6 runs (151 atoms): 121 to 270 s each on 8 vCPUs (AMD EPYC, Intel Xeon).", "HSE06 relaxation and single point, in our DFT code, 6 runs (151 atoms): 20 to 29 s each on one H100.", "the whole cell's rough r²SCAN force constants, by finite differences, in our DFT code, 10 runs (151 atoms): 134 to 161 s each on one H100.", "rough r²SCAN bands, with their saddles and descents, in our DFT code, 2 runs (151 atoms): 211 to 217 s each on 8 vCPUs (AMD EPYC, Intel Xeon).", "single points in r²SCAN, HSE06, DD-PBE0, HISS, with the search for lower states, in our DFT code, 5 runs (151 atoms): 49 to 70 s each on one H100."]}